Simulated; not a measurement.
{"formula": "Tl4V2O7", "space_group": "P-3m1", "property": "Bader charges", "method": {"name": "r²SCAN, with Bader's analysis of the density", "program": "our DFT code", "known_error": "In our tests on over 100 crystals, our DFT code's and VASP's mean charges of an element differed by 0.01 e in the median, and by about 0.3 e at most, in perchlorates, where our DFT code's match a calculation with all the electrons."}, "notes": ["Sites are numbered by element in the order of the structure's list, and are given only where an element's atoms differ by 0.05 e or more.", "A Bader charge is not an oxidation state: in a salt it's usually smaller, and in an alloy it also counts how the atoms share the space.", "Our own script averages the atoms' charges, and gives any maximum of the density on a bond between two like atoms of a non-metal or metalloid to those atoms.", "The values leave out spin–orbit coupling.", "The remaining notes are on the crystal's structure and ground state.", "In our tests on thirteen oxides of pentavalent V, the gap in r²SCAN was from 13% narrower than the measured one to 30% wider, and more often wider.", "With spin–orbit coupling a gap in r²SCAN is usually too narrow, so it needn't be nearer the real one than the gap without."], "values": {"mean_charges_e": {"Tl": 0.78, "V": 2.23, "O": -1.08}, "charges_of_unlike_sites_e": {"Tl1": 0.74, "Tl2": 0.81, "O1": -1.18, "O2": -1.07}, "mean_basin_volumes_Å3": {"Tl": 28.2, "V": 7.7, "O": 15.7}}, "structure": {"cell": {"a": 5.955, "c": 7.734}, "sites": [["Tl", "2d", "1/3", "2/3", 0.0873], ["Tl", "2d", "1/3", "2/3", 0.5778], ["V", "2c", 0, 0, 0.2327], ["O", "1a", 0, 0, 0], ["O", "6i", 0.1556, 0.8444, 0.3014]], "relaxed_in": "r²SCAN", "starting_structure": "a measured one from the Crystallography Open Database"}, "ground_state": {"method": "r²SCAN", "program": "our DFT code", "energy_above_hull_meV_per_atom": 0, "magnetic_order": "none"}, "run_times": {"this_property": ["Our DFT code, r²SCAN single point with Bader charges (13 atoms, 240 k-points): 9 s on 4 vCPUs (AMD EPYC)."]}}